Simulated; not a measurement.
{"formula": "BaCa2CoF8", "space_group": "P2/m", "property": "effective masses", "method": {"name": "r²SCAN+U without spin–orbit coupling or phonons, as the bare bands' conductivity masses, averaged over each edge's carriers at 300 K", "program": "The DFT code and BoltzTraP2 26.3.1"}, "notes": ["A carrier's mass is the harmonic mean over directions.", "The distance to the next band is the least at one k-point, among the states within 0.1 eV of the edge.", "The moments are held in their order, which a real crystal may have lost at 300 K. Another order, even of nearly the same energy, can halve or double a heavy mass.", "Values are capped at 50 mₑ. A heavier mass is only rough, and the interpolation's noise can make it far too light.", "These masses can depend strongly on the U, and with the same U two codes differed by a quarter in one of our tests. Real carriers in such a crystal may hop as small polarons, which are left out.", "The remaining notes are on the crystal's structure and ground state.", "In our tests on five chlorides and bromides, the gap in r²SCAN with a U was up to 1.5 eV too narrow. We have tested no fluoride, whose gap may be several eV too narrow.", "r²SCAN+U can choose the wrong magnetic order, or give one to a crystal that really has none."], "caution": "Some of these results are doubtful; see the notes after them.", "structure": {"cell": {"a": 4.071, "b": 7.652, "c": 5.507, "beta": 94.52}, "sites": [["Ba", "1a", 0, 0, 0], ["Ca", "2l", 0.5, 0.2705, 0.5], ["Co", "1b", 0, 0.5, 0], ["F", "2m", 0.4787, 0, 0.7197], ["F", "2n", 0.4419, 0.5, 0.2317], ["F", "4o", 0.0334, 0.2876, 0.747]], "relaxed_in": "r²SCAN+U (U = 2.3 eV on Co)", "starting_structure": "a calculated one from the Alexandria database"}, "values": {"electron_mass_mₑ": "over 50", "electron_masses_by_direction_mₑ": {"along [10−1]": "over 50", "at 16° from [101]": "over 50", "along b": "over 50"}, "electron_density_of_states_mass_mₑ": 28, "effective_density_of_conduction_states_at_300_K_per_cm3": 3.8e+21, "distance_to_the_next_conduction_band_of_its_spin_eV": 0.51, "hole_mass_mₑ": 37, "hole_masses_by_direction_mₑ": {"along b": 14, "along [101]": "over 50", "at 16° from [10−1]": "over 50"}, "hole_density_of_states_mass_mₑ": 19, "effective_density_of_valence_states_at_300_K_per_cm3": 2e+21, "distance_to_the_next_valence_band_of_its_spin_eV": 0.08}, "ground_state": {"method": "r²SCAN+U", "program": "dft", "energy_above_hull_meV_per_atom": 102, "magnetic_order": "antiferromagnetic"}, "notes_on_the_results": {"notes": ["Electrons: 200 mₑ along [10−1], 1100 at 16° from [101] and 2700 along b, with a harmonic mean of 480. Their density-of-states mass, with all bands and valleys, is 28.5 mₑ. At the edge's own wavevector, the next band of its spin lies 0.51 eV higher. Among the states within 0.1 eV of the edge, that vertical distance is no smaller.", "Holes: 13.6 mₑ along b, 150 along [101] and 2400 at 16° from [10−1], with a harmonic mean of 37.3. Their density-of-states mass, with all bands and valleys, is 18.5 mₑ. At the edge's own wavevector, the next band of its spin lies 0.16 eV lower. Among the states within 0.1 eV of the edge, that vertical distance falls to about 0.08 eV.", "The magnetic cell is twice as large as the crystal's primitive cell. That folds the bands, so the next band can be the same one, brought from another wavevector.", "The remaining notes are on the crystal's structure and ground state.", "The crystal's relaxation moved far from the starting structure.", "The crystal's relaxation began in space group P-1 with 12 atoms in the primitive cell, and ended within 0.03 Å of the higher symmetry of space group P2/m."], "on_the_method": {"known_error": "We have no test on magnets or on bands as narrow as its electrons' and holes', whose masses depend strongly on the functional and the U, and whose real carriers often hop as small polarons."}}, "run_times": {"this_property": ["r²SCAN+U single point with band energies, 4 runs (24 atoms, 120 k-points, spin-polarised): from 33 s (bands at 40 k-points) to 85 s (bands at 320 k-points) on 16 vCPUs (AMD EPYC), summing to 4.6 min.", "BoltzTraP2, band interpolation and Boltzmann transport (24 atoms, 6 bands, 76 irreducible k-points): 3 s on 4 vCPUs (AMD EPYC).", "Together these used 74 vCPU-minutes."]}}